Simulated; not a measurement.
{"formula": "MgZnSe2", "space_group": "Cm", "property": "electric field gradients and quadrupole couplings", "method": {"name": "r²SCAN+rVV10", "program": "dft", "known_error": "In our tests on 74 crystals, 83 quadrupole couplings of various elements lay typically 10% from the measured ones, and within 25% four times in five, though small ones can be far off."}, "notes": ["The gradients are for atoms at rest. Vzz is the tensor's principal value of largest size. A coupling is the size of eQVzz/h, for the isotope's tabulated quadrupole moment Q (Stone, IAEA, INDC(NDS)-0833, 2021). A site's number counts its element's sites in the structure's order.", "The remaining notes are on the crystal's structure and ground state.", "The gap in r²SCAN+rVV10 is typically 20 to 30% too narrow, by our tests."], "caution": "Some of these results are doubtful; see the notes after them.", "structure": {"cell": {"a": 13.559, "b": 4.079, "c": 7.104, "beta": 99.85}, "sites": [["Mg", "2a", 0, 0, 0], ["Mg", "2a", 0.2462, 0, 0.7406], ["Zn", "2a", 0.4946, 0, 0.492], ["Zn", "2a", 0.7485, 0, 0.2498], ["Se", "2a", 0.1914, 0, 0.0687], ["Se", "2a", 0.4372, 0, 0.8004], ["Se", "2a", 0.6782, 0, 0.5455], ["Se", "2a", 0.9321, 0, 0.3162]], "relaxed_in": "r²SCAN+rVV10", "starting_structure": "a calculated one from the Alexandria database"}, "values": {"sites": {"Mg1": {"Vzz_1e21_V_per_m2": -0.157, "asymmetry": 0.46, "isotope": "25Mg", "quadrupole_coupling_size_MHz": 0.754, "highest_NQR_line_MHz": 0.218}, "Mg2": {"Vzz_1e21_V_per_m2": -0.28, "asymmetry": 0.49, "isotope": "25Mg", "quadrupole_coupling_size_MHz": 1.34, "highest_NQR_line_MHz": 0.386}, "Zn1": {"Vzz_1e21_V_per_m2": 0.35, "asymmetry": 0.07, "Vzz_axis": "at 63° to its shortest bond (to Se)", "isotope": "67Zn", "quadrupole_coupling_size_MHz": 1.04, "highest_NQR_line_MHz": 0.31}, "Zn2": {"Vzz_1e21_V_per_m2": -0.6, "asymmetry": 0.93, "Vzz_axis": "at 34° to its shortest bond (to Se)", "isotope": "67Zn", "quadrupole_coupling_size_MHz": 1.78, "highest_NQR_line_MHz": 0.475}, "Se1": {"Vzz_1e21_V_per_m2": 8.46, "asymmetry": 0.92}, "Se2": {"Vzz_1e21_V_per_m2": 7.72, "asymmetry": 0.32}, "Se3": {"Vzz_1e21_V_per_m2": -8.93, "asymmetry": 0.86}, "Se4": {"Vzz_1e21_V_per_m2": -7.99, "asymmetry": 0.27}}}, "ground_state": {"method": "r²SCAN+rVV10", "program": "dft", "energy_above_hull_meV_per_atom": 26, "magnetic_order": "none"}, "notes_on_the_results": {"notes": ["Where the asymmetry is near 1, Vzz's sign and axis say little."]}, "run_times": {"this_property": ["r²SCAN+rVV10 single point with electric field gradients (8 atoms, 225 k-points): 26 s on 4 vCPUs (AMD EPYC)."]}}